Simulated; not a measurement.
{"formula": "BaTcH9", "space_group": "P6_3/mmc", "property": "electric field gradients and quadrupole couplings", "method": {"name": "r²SCAN", "program": "dft", "known_error": "In our tests on 74 crystals, 83 quadrupole couplings of various elements lay typically 10% from the measured ones, and within 25% four times in five, though small ones can be far off."}, "notes": ["The gradients are for atoms at rest. Vzz is the tensor's principal value of largest size. A coupling is the size of eQVzz/h, for the isotope's tabulated quadrupole moment Q (Stone, IAEA, INDC(NDS)-0833, 2021). A site's number counts its element's sites in the structure's order.", "Our tests had no ²H.", "The remaining notes are on the crystal's structure and ground state.", "The gap in r²SCAN is typically 20 to 30% too narrow, by our tests."], "values": {"sites": {"Ba": {"Vzz_1e21_V_per_m2": -2.97, "asymmetry": 0.0, "Vzz_axis": "along c", "isotope": "137Ba", "quadrupole_coupling_size_MHz": 16.9, "highest_NQR_line_MHz": 8.47}, "Tc": {"Vzz_1e21_V_per_m2": 1.59, "asymmetry": 0.0, "isotope": "99Tc", "quadrupole_coupling_size_MHz": 4.97, "highest_NQR_line_MHz": 0.828}, "H1": {"Vzz_1e21_V_per_m2": 1.3, "asymmetry": 0.24, "isotope": "2H", "quadrupole_coupling_size_MHz": 0.09, "highest_NQR_line_MHz": 0.073}, "H2": {"Vzz_1e21_V_per_m2": 1.1, "asymmetry": 0.17, "isotope": "2H", "quadrupole_coupling_size_MHz": 0.076, "highest_NQR_line_MHz": 0.061}}}, "structure": {"cell": {"a": 5.207, "c": 9.653}, "sites": [["Ba", "2a", 0, 0, 0], ["Tc", "2c", "1/3", "2/3", 0.25], ["H", "6h", 0.1515, 0.303, 0.25], ["H", "12k", 0.466, 0.932, 0.1276]], "relaxed_in": "r²SCAN", "starting_structure": "a guess, made by putting other elements into another crystal's structure, and relaxing or resizing it with learned potentials"}, "ground_state": {"method": "r²SCAN", "program": "dft", "energy_above_hull_meV_per_atom": 0, "magnetic_order": "none"}, "run_times": {"this_property": ["r²SCAN single point with electric field gradients (22 atoms, 196 k-points): 13 s on 4 vCPUs (Intel Xeon)."]}}